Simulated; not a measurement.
{"conductor": "Os2Al3 (Os2Al3 type)", "space_group": "I4/mmm (139)", "shape": "a free-standing (110) film", "atoms_in_the_bare_cut's_repeat": "Al3Os2", "nominal_thickness_nm_at_r²SCAN's_lattice": 0.22, "series": ["The (110) films of Os2Al3 (Os2Al3 type)"], "about": "The ballistic conductance counts the channels that are open along the current, with the atoms at rest. It's the most that this perfect periodic structure could pass, with ideal contacts, and isn't a resistivity: a real line conducts far less once it's longer than a mean free path, and roughness can scatter its surface's states most.", "method": "Plane-wave PAW DFT in VASP, in r²SCAN, PBEsol and RPBE, at 450 eV, with the datasets Al and Os, about 15 Å of vacuum and no dipole correction. The structure is r²SCAN's, and in PBEsol and RPBE it's scaled evenly to that method's own bulk volume, without being relaxed again. The self-consistent run, which gives the work function, has a Gaussian smearing of 0.06 eV, and k-points that span 60 Å or more. In its fixed potential we took the bands and their slopes at 704 k-points in r²SCAN, on a mesh that is 3 times as fine near the Fermi level. Our own script then continued each level linearly across its cell of that mesh, found the chemical potential at 300 K, and averaged the number of open channels over the electrons' energies. The bulk's values are calculated likewise, along the same direction. The nominal thickness is that of a layer that holds the conductor's atoms at the bulk's mean volume for an atom. The excess energy is at 0 K, over as much of the bulk crystal as its atoms make. 1 fΩ m² is 10⁻¹⁵ Ω m², and one quantum is 77.5 µS.", "structure_found_by": "It's a flat cut through the crystal. It keeps r²SCAN's bulk lattice along its plane, in the shortest repeat. PBEsol relaxed all its atoms, both as cut and from a shaken start with no symmetry. The shaken one ended 0.173 eV lower, and r²SCAN then relaxed that. Longer repeats and other packings weren't searched, so it needn't be the lowest form, and a real film might reconstruct or break up. r²SCAN's relaxation has 0.1 eV of smearing, and k-points that span 40 Å or more. With those it also tried a start with parallel moments and one with mixed signs, and larger moments where a start didn't settle. The cell is 0.255 eV lower with moments, so it was relaxed again with them, and the other methods start from those. Each method's final run also started from larger moments, whose state is taken, with no further relaxation, if it's over 3 meV lower. Another magnetic order may be lower still.", "tests": "Our sums gave free electrons' exact conductance within 1% in one, two and three dimensions, but they can miscount at a node or a small gap, usually upwards, unless the mesh there is very fine. Several metals' bulk conductances are within about 1% of those that a second code, our DFT code, gave by another method, and CoSi's and CuAl2's within 3%. A finer mesh moved most tested bulks' by at most about 1%. In seven films, of Cu, Ru, Mo, NiAl, MoP, CoSi and NbAs, a cutoff of 600 eV, 5 Å more vacuum, denser k-points or a finer mesh for the bands moved r²SCAN's conductance by at most 1.1%, its excess energy by 0.4% and its work function by 0.03 eV (0.7%). ", "lab_check": "The conductance hasn't been checked against measurements. The work functions missed our check, on 24 clean faces of ten elements, in films of 1.5 nm or more, against Derry, Kern and Worth's recommended values (as arXiv:1902.07811 quotes them). On average r²SCAN's were 0.28 eV (5.9%) off, PBEsol's 0.20 eV (4.2%) and RPBE's 0.41 eV (8.7%), mostly too low, where our mark was 5%. Their changes between faces were 38 to 43% off, against a mark of 35%, though about 89% had the right sign.", "doubts": ["Some of these results are doubtful; see the notes after them."], "results": {"r²SCAN": {"ballistic_conductance_along": {"[1-10]": {"in_quanta_of_2e2_over_h_per_nm_of_width": 3.25, "per_area_of_the_cross_section_per_fOhm_m2": 1.15, "the_bulk's_per_fOhm_m2": 0.558, "over_the_bulk's": 2.05, "quanta_with_the_chemical_potential_shifted_by_eV": {"-0.2": 3.28, "-0.1": 3.39, "+0.1": 3.08, "+0.2": 2.77}, "percent_in_the_up_spin": 42, "conductivity_over_the_bulk's_if_all_states_had_one_lifetime": 2.24}, "[1-1-1]": {"in_quanta_of_2e2_over_h_per_nm_of_width": 2.06, "per_area_of_the_cross_section_per_fOhm_m2": 0.725, "the_bulk's_per_fOhm_m2": 0.3, "over_the_bulk's": 2.42, "quanta_with_the_chemical_potential_shifted_by_eV": {"-0.2": 2.04, "-0.1": 2.08, "+0.1": 2.05, "+0.2": 1.89}, "percent_in_the_up_spin": 58, "conductivity_over_the_bulk's_if_all_states_had_one_lifetime": 3.31}}, "density_of_states_at_the_chemical_potential_per_eV_and_atom_of_the_conductor": 0.542, "the_bulk's_density_of_states": 0.296, "work_function_eV": 4.9, "excess_energy_eV_per_atom": 1.811, "excess_energy_per_nominal_surface_J_m2": 2.33, "moments_in_the_atoms'_spheres_muB": {"least": -0.01, "most": 1.1, "sum": 2.17}}, "PBEsol": {"lengths_scaled_by": 0.9995, "ballistic_conductance_along": {"[1-10]": {"in_quanta_of_2e2_over_h_per_nm_of_width": 3.26, "per_area_of_the_cross_section_per_fOhm_m2": 1.15, "the_bulk's_per_fOhm_m2": 0.579, "over_the_bulk's": 1.99, "quanta_with_the_chemical_potential_shifted_by_eV": {"-0.2": 3.72, "-0.1": 3.39, "+0.1": 3.21, "+0.2": 2.7}, "percent_in_the_up_spin": 44, "conductivity_over_the_bulk's_if_all_states_had_one_lifetime": 2.07}, "[1-1-1]": {"in_quanta_of_2e2_over_h_per_nm_of_width": 2.46, "per_area_of_the_cross_section_per_fOhm_m2": 0.868, "the_bulk's_per_fOhm_m2": 0.31, "over_the_bulk's": 2.8, "quanta_with_the_chemical_potential_shifted_by_eV": {"-0.2": 2.19, "-0.1": 2.36, "+0.1": 2.53, "+0.2": 1.99}, "percent_in_the_up_spin": 53, "conductivity_over_the_bulk's_if_all_states_had_one_lifetime": 3.24}}, "density_of_states_at_the_chemical_potential_per_eV_and_atom_of_the_conductor": 0.814, "the_bulk's_density_of_states": 0.339, "work_function_eV": 4.94, "excess_energy_eV_per_atom": 1.88, "excess_energy_per_nominal_surface_J_m2": 2.42, "moments_in_the_atoms'_spheres_muB": {"least": 0.0, "most": 0.9, "sum": 1.8}}, "RPBE": {"lengths_scaled_by": 1.0121, "ballistic_conductance_along": {"[1-10]": {"in_quanta_of_2e2_over_h_per_nm_of_width": 3.34, "per_area_of_the_cross_section_per_fOhm_m2": 1.16, "the_bulk's_per_fOhm_m2": 0.557, "over_the_bulk's": 2.09, "quanta_with_the_chemical_potential_shifted_by_eV": {"-0.2": 3.31, "-0.1": 3.36, "+0.1": 3.17, "+0.2": 2.85}, "percent_in_the_up_spin": 43, "conductivity_over_the_bulk's_if_all_states_had_one_lifetime": 2.3}, "[1-1-1]": {"in_quanta_of_2e2_over_h_per_nm_of_width": 2.29, "per_area_of_the_cross_section_per_fOhm_m2": 0.799, "the_bulk's_per_fOhm_m2": 0.299, "over_the_bulk's": 2.67, "quanta_with_the_chemical_potential_shifted_by_eV": {"-0.2": 2.17, "-0.1": 2.09, "+0.1": 2.33, "+0.2": 2.2}, "percent_in_the_up_spin": 54, "conductivity_over_the_bulk's_if_all_states_had_one_lifetime": 3.44}}, "density_of_states_at_the_chemical_potential_per_eV_and_atom_of_the_conductor": 0.729, "the_bulk's_density_of_states": 0.349, "work_function_eV": 4.73, "excess_energy_eV_per_atom": 1.586, "excess_energy_per_nominal_surface_J_m2": 1.99, "moments_in_the_atoms'_spheres_muB": {"least": 0.0, "most": 1.0, "sum": 1.99}}, "PBEsol+SOC": {"no_result": "It's magnetic in PBEsol, and we added spin–orbit coupling only where there are no moments."}}, "agreement_on_the_conductance_per_area": {"[1-10]": {"range_across_methods_as_percent_of_their_mean": 2, "it_is": "above the bulk's in every method"}, "[1-1-1]": {"range_across_methods_as_percent_of_their_mean": 18, "it_is": "above the bulk's in every method"}}, "inside_the_film": {"about": "In r²SCAN. The shares of the conductance along [1-10] weigh each state by its projections on the atoms' spheres, which favour d orbitals.", "layers": 1, "percent_of_the_conductance_by_layer_from_the_top": [["Al3Os2", 100.0]]}, "structure_in_r²SCAN": {"repeat_A": [[4.3928, 0.0, 0.0], [2.1964, 7.0801, 0.0]], "currents'_directions": {"[1-10]": [1.0, 0.0, 0.0], "[1-1-1]": [0.296, 0.955, 0.0]}, "atoms_A": [["Os", 2.214, 1.234, 7.345], ["Os", 4.41, 5.86, 7.332], ["Al", 2.214, 4.39, 7.33], ["Al", 4.41, 2.702, 7.327], ["Al", 0.017, 0.002, 7.994]], "their_moments_muB": [1.1, 1.09, -0.01, -0.01, 0.0]}, "notes_on_the_results": {"doubts": ["It has moments in r²SCAN, unlike the bulk in these runs. r²SCAN tends to overestimate a metal's moments, so they may be too large or spurious."]}, "run_times": ["r²SCAN relaxation of a bulk crystal, in VASP, 2 runs (5 atoms): 570 to 587 s each on 16 vCPUs (AMD EPYC, Intel Xeon).", "r²SCAN bands of a bulk crystal, in VASP (5 atoms): 2,963 s on 32 vCPUs (AMD EPYC).", "PBEsol relaxation of a bulk crystal, in VASP, 2 runs (5 atoms): 87 to 147 s each on 16 vCPUs (AMD EPYC).", "PBEsol bands of a bulk crystal, in VASP (5 atoms): 611 s on 32 vCPUs (AMD EPYC).", "RPBE relaxation of a bulk crystal, in VASP, 2 runs (5 atoms): 107 to 230 s each on 16 vCPUs (AMD EPYC).", "RPBE bands of a bulk crystal, in VASP (5 atoms): 566 s on 32 vCPUs (AMD EPYC).", "PBEsol bands with spin–orbit coupling of a bulk crystal, in VASP (5 atoms): 3,142 s on 32 vCPUs (Intel Xeon).", "PBEsol relaxation of a film, in VASP, 2 runs (5 atoms): 166 to 442 s each on 16 vCPUs (AMD EPYC, Intel Xeon).", "r²SCAN relaxation of a film, in VASP, 2 runs (5 atoms): 368 to 653 s each on 16 vCPUs (AMD EPYC, Intel Xeon).", "r²SCAN single point of a film, in VASP, 4 runs (5 atoms): 951 to 2,735 s each on 16 vCPUs (AMD EPYC).", "r²SCAN relaxation of a film, in VASP, which ended unfinished, 2 runs (5 atoms): 1,428 to 2,821 s each on 16 vCPUs (AMD EPYC).", "r²SCAN bands of a film, in VASP (5 atoms): 7,686 s on 16 vCPUs (AMD EPYC).", "r²SCAN single point of a bulk crystal, in VASP (5 atoms): 930 s on 16 vCPUs (Intel Xeon).", "PBEsol bands of a film, in VASP (5 atoms): 4,565 s on 16 vCPUs (AMD EPYC).", "PBEsol single point of a film, in VASP (5 atoms): 147 s on 16 vCPUs (AMD EPYC).", "PBEsol single point of a bulk crystal, in VASP (5 atoms): 348 s on 16 vCPUs (Intel Xeon).", "RPBE bands of a film, in VASP (5 atoms): 2,186 s on 16 vCPUs (AMD EPYC).", "RPBE single point of a film, in VASP (5 atoms): 108 s on 16 vCPUs (AMD EPYC).", "RPBE single point of a bulk crystal, in VASP (5 atoms): 496 s on 16 vCPUs (AMD EPYC)."]}